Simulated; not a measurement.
{"film": "fluorosilicate glass (SiOF) with 7% F", "guest": "Y", "charge": "+1", "method": "Plane-wave PAW DFT in our DFT code, at Γ, in fixed periodic cells with one added atom of the guest. Many starts were proposed by a learned potential, and r²SCAN found every structure here, with a cutoff of 330 eV, coarse grids and a held total spin. Energies are single points at those structures, with a free spin and the program's search for lower electronic states, in r²SCAN, r²SCAN+rVV10 and PBEsol at 570 eV, and in HSE06 and DD-PBE0 at 510 eV. (The cutoffs are smooth, and the program's warnings quote their upper ends, 10% higher.) Another method may prefer another site, spin or path than r²SCAN's. DD-PBE0 is PBE0 with 1/ε∞ of exact exchange, here 0.48. A full shell with a wide gap was tested for a magnetic state only in r²SCAN. There is no spin–orbit coupling, and no thermal or zero-point term. A cell's highest filled and lowest empty Kohn–Sham levels are given where they lie at the guest, shifted for its images, which can put them outside the gap.", "cells": "The film is modelled by 5 periodic cells, with no surface, which were chosen from 12 for a low energy and a wide gap. Each was built from chosen groups, with no dangling bond, by Wooten, Winer and Weaire's bond switching on our own rough springs, at a chosen 2.1 g/cm³, so its chemistry is assumed, and a deposited film has more defects. The learned potential PET-MAD-S 1.6 then relaxed each, with or without a brief anneal, and kept whichever of 50 or more local disturbances lowered it, and r²SCAN+rVV10 relaxed it to zero stress. This record uses 3 of them.", "check_against_measurements": "This film and charge haven't been checked. In the method's main check, which it missed, singly charged ions' barriers in SiO₂ and As₂Se₃ were about a quarter too low. Six looser comparisons were from 56% too low to 31% too high, and four disputed or doubtful measurements were missed by factors of 2 to 9.", "known_errors": "Cells' barriers scatter by a median 21% of their mean. A missed chain leaves a barrier too high, and a missed site too low. Searched twice as hard from another seed, 11 barriers under 2.8 eV moved by a mean of 7% (37% at worst). Higher ones are usually too high: 11 moved by a mean of 12% (39% at worst), mostly downwards. The RPA, at r²SCAN's structures, differed from 113 full shells' barriers by a mean of 4%, and VASP's r²SCAN from 14 barriers by 1%. In cells four times as large, 9 barriers at charge +1 moved by a mean of 1.4%, and 3 other saddles weren't found again. Real films have rarer and deeper traps, and other defects, than a few small cells do.", "film_alone": {"atoms_in_a_cell": {"Si": 36, "F": 8, "O": 68}, "density_g_per_cm3": 2.2, "r²SCAN_permittivity_at_Γ_as_a_median_of_three_cells": {"static": 3.58, "optical": 2.07}, "gap_at_Γ_eV": {"r²SCAN": 6.57, "r²SCAN+rVV10": 6.45, "PBEsol": 5.86, "HSE06": 7.68, "DD-PBE0": 10.86}}, "definitions": "A cell's barrier is the highest top on the lowest chain of hops found that takes the guest from its lowest site to a site at least 10 Å away, and counts from the lowest site. The search, in r²SCAN, pulled the guest from the low sites in many directions, ran elastic bands between some of them, converged the saddles that mattered, and relaxed to both sides of each. The other methods were run only at the first site and r²SCAN's one or two highest tops, so they can miss their own highest. It's that atom's own barrier, with no field and no other defect. The charge is the whole cell's, and the barrier has no correction for its images. The film's strain energy is that of its atoms as they stand, with the guest taken away, over the untouched film. Its lasting change compares the last site with the first, each emptied and relaxed. Two of the film's atoms count as bonded up to 0.33 Å over their covalent radii's sum, unless both are Si, Ge, B or P and they share two or more N, O or C neighbours. A bond is listed as broken or made only if their distance also changes by over 0.5 Å, and a metal's contacts with metals, Si or Ge aren't listed.", "this_charge's_mean_energy_over_the_stablest_at_mid-gap_eV": {"r²SCAN": 0.0, "HSE06": 0.0}, "mean_barrier_eV": {"r²SCAN": 2.98, "r²SCAN+rVV10": 2.93, "PBEsol": 2.8, "HSE06": 3.17, "DD-PBE0": 3.25}, "methods_spread_percent_of_r²SCAN's": 15, "methods_agree_on_the_cells'_order": true, "rates": {"about": "log₁₀ of the rate a second of such a move, from each method's mean barrier, with an assumed prefactor of 10¹³ a second, no field, and the film and the charge unchanged. An error of 0.2 eV is 1.5 powers of ten at 400 °C.", "100 °C": {"r²SCAN": -27.2, "r²SCAN+rVV10": -26.6, "PBEsol": -24.8, "HSE06": -29.8, "DD-PBE0": -30.9, "r²SCAN's_slowest_and_fastest_cells": [-29.4, -24.7]}, "400 °C": {"r²SCAN": -9.3, "r²SCAN+rVV10": -8.9, "PBEsol": -8.0, "HSE06": -10.7, "DD-PBE0": -11.3, "r²SCAN's_slowest_and_fastest_cells": [-10.5, -7.9]}}, "by_cell": {"cell 1": {"search": "12 paths that a learned potential proposed, 585 pulls (69 of them drawing together atoms of the film that had lost a bond) and 9 bands met 263 sites and 72 converged saddles, in 22,914 force calls, of which the last 3,907 gained little or nothing. It had gone on from a lower site that was found after it first ended.", "barrier_eV": {"r²SCAN": 2.79, "r²SCAN+rVV10": 2.73, "PBEsol": 2.4, "HSE06": 2.96, "DD-PBE0": 3.09}, "r²SCAN": {"lowest_site": {"film's_bonds_changed": {"broken": {"Si–F": 1, "Si–O": 1}, "made": {"Si–Si": 1}}, "neighbours_Å": "F 1.97, O 2.03, F 2.33, O 2.46, O 3.10", "guest's_Bader_charge_e": 2.33, "cell's_moment_μB": 0, "film's_strain_energy_eV": 10.36, "atoms_within_3.6_Å_of_the_guest_xyz": "F 1.17 -0.36 1.54; O 1.03 -0.29 -1.73; F 0.13 2.32 0.17; O -1.60 -1.58 -1.00; O -0.07 -3.07 0.40; F -1.20 1.66 -2.35; O -3.12 0.39 -0.52; O -1.84 -0.08 2.89; Si -2.95 -0.81 -1.58; Si -1.13 -3.17 -0.83"}, "highest_top": {"distance_from_the_lowest_site_Å": 5.3, "film's_bonds_changed_since_then": {"made": {"Si–O": 1}}, "neighbours_Å": "F 1.94, O 2.41, O 2.44, F 2.48, O 2.50, O 2.54, O 2.76, O 2.98", "guest's_Bader_charge_e": 2.32, "cell's_moment_μB": 0, "lowest_empty_level": {"over_the_film's_valence_edge_eV": 4.81, "share_on_the_guest": 0.59}, "film's_strain_energy_eV": 12.29, "atoms_within_3.6_Å_of_the_guest_xyz": "F -0.69 -1.82 -0.08; O -0.96 1.81 1.27; O -0.51 1.99 -1.32; F 2.26 -0.90 -0.49; O -0.05 -0.07 2.50; O 0.12 0.06 -2.54; O -2.55 1.02 -0.29; O 2.65 1.16 0.71; Si -1.42 2.68 -0.10; Si -1.16 1.13 -2.60; Si -0.19 1.58 2.68; Si -3.09 0.29 -1.63; Si 3.51 0.11 -0.18"}, "hops": [{"top_eV": 2.79, "neighbours_at_the_top_Å": "F 1.94, O 2.41, O 2.44, F 2.48, O 2.50, O 2.54, O 2.76, O 2.98", "next_site_eV": 1.74, "neighbours_there_Å": "F 2.00, O 2.10, O 2.30, O 2.39, F 2.45, O 2.48, O 2.68", "guest_moves_Å": 6.7, "film's_largest_move_Å": 5.2, "lesser_sites_passed": 6}, {"top_eV": 2.46, "neighbours_at_the_top_Å": "F 1.96, O 2.06, O 2.28, O 2.34, O 2.45, O 3.06", "next_site_eV": 1.13, "neighbours_there_Å": "F 2.01, O 2.17, O 2.42, O 2.45, O 2.52, O 2.53, O 2.54", "guest_moves_Å": 3.5, "film's_largest_move_Å": 6.6, "lesser_sites_passed": 2}, {"top_eV": 2.66, "neighbours_at_the_top_Å": "F 1.96, O 2.42, O 2.45, O 2.47, O 2.49, O 2.52, O 2.58", "next_site_eV": 2.03, "neighbours_there_Å": "F 1.95, F 2.25, O 2.47, O 2.50, O 2.53, O 2.61, O 2.61, O 2.64", "guest_moves_Å": 0.7, "film's_largest_move_Å": 1.8}, {"top_eV": 2.41, "top_is": "the highest point of a pull or a band, as no saddle converged", "neighbours_at_the_top_Å": "F 1.93, F 2.21, O 2.36, O 2.44, O 2.60, O 2.87, O 2.96", "next_site_eV": 1.12, "neighbours_there_Å": "F 1.98, F 1.98, O 2.48, O 2.54, O 2.67, O 2.69, F 2.77", "guest_moves_Å": 2.2, "film's_largest_move_Å": 3.0}, {"top_eV": 2.44, "neighbours_at_the_top_Å": "F 1.97, F 1.97, O 2.54, O 2.58, O 2.79, O 2.79, O 2.82", "next_site_eV": 1.3, "neighbours_there_Å": "F 2.01, F 2.03, F 2.28, O 2.43, O 2.45, O 2.48, O 2.49", "guest_moves_Å": 3.4, "film's_largest_move_Å": 4.1}, {"top_eV": 2.66, "neighbours_at_the_top_Å": "F 1.97, F 2.00, O 2.44, F 2.47, O 2.54, O 2.58, O 2.62, O 2.77", "next_site_eV": 2.08, "neighbours_there_Å": "F 1.99, F 2.00, O 2.45, F 2.47, O 2.51, O 2.51, O 2.55, O 2.68", "guest_moves_Å": 2.1, "film's_largest_move_Å": 3.6}], "film's_bonds_changed_at_the_end": {"broken": {"Si–O": 1, "Si–F": 1}, "made": {"Si–O": 2}}, "lasting_change_in_the_film_eV": 4.35}}, "cell 2": {"search": "13 paths that a learned potential proposed, 687 pulls (148 of them drawing together atoms of the film that had lost a bond) and 13 bands met 368 sites and 59 converged saddles, in 30,613 force calls, of which the last 7,401 gained little or nothing.", "barrier_eV": {"r²SCAN": 3.02, "r²SCAN+rVV10": 2.99, "PBEsol": 2.89, "HSE06": 3.16, "DD-PBE0": 3.19}, "r²SCAN": {"lowest_site": {"film's_bonds_changed": {"broken": {"Si–F": 1}}, "neighbours_Å": "F 1.98, O 2.27, F 2.38, O 2.45, O 2.46, O 2.47, O 2.50", "guest's_Bader_charge_e": 2.35, "cell's_moment_μB": 0, "highest_filled_level": {"over_the_film's_valence_edge_eV": 1.36, "share_on_the_guest": 0.01}, "lowest_empty_level": {"over_the_film's_valence_edge_eV": 5.51, "share_on_the_guest": 0.53}, "film's_strain_energy_eV": 9.89, "atoms_within_3.6_Å_of_the_guest_xyz": "F 1.20 0.75 -1.38; O -2.18 0.30 -0.55; F 1.24 -0.88 1.83; O -1.45 0.62 1.88; O -0.19 -2.23 -1.02; O -0.32 2.39 0.56; O -1.58 -1.67 0.98; Si -2.74 -0.37 1.17; Si -1.43 -2.87 -0.09; Si -1.38 2.24 1.84; F 3.15 -1.48 -0.05"}, "highest_top": {"distance_from_the_lowest_site_Å": 3.5, "film's_bonds_changed_since_then": "none", "neighbours_Å": "F 1.94, F 2.34, F 2.35, O 2.36, O 2.36, O 2.47, O 2.99, O 3.03", "guest's_Bader_charge_e": 2.32, "cell's_moment_μB": 0, "lowest_empty_level": {"over_the_film's_valence_edge_eV": 5.12, "share_on_the_guest": 0.56}, "film's_strain_energy_eV": 10.1, "atoms_within_3.6_Å_of_the_guest_xyz": "F 1.24 -1.12 0.98; F -1.64 -1.67 0.12; F 0.30 -1.54 -1.75; O 0.86 2.10 -0.64; O -1.21 -0.24 2.01; O 2.06 0.03 -1.37; O 1.25 2.01 1.83; O -1.09 2.66 0.96; Si -1.76 -1.78 1.74; Si 0.51 2.96 0.75; Si 2.19 1.65 -1.58; Si 1.92 -1.47 -2.06"}, "hops": [{"top_eV": 3.02, "neighbours_at_the_top_Å": "F 1.94, F 2.34, F 2.35, O 2.36, O 2.36, O 2.47, O 2.99, O 3.03", "next_site_eV": 0.73, "neighbours_there_Å": "F 1.96, F 2.31, O 2.40, O 2.48, Si 2.91", "guest_moves_Å": 7.1, "film's_largest_move_Å": 7.2, "lesser_sites_passed": 2}, {"top_eV": 1.71, "neighbours_at_the_top_Å": "F 1.94, O 2.38, O 2.74, Si 2.86, O 2.94", "next_site_eV": 1.36, "neighbours_there_Å": "F 1.96, O 2.37, O 2.41, O 2.43, O 2.60", "guest_moves_Å": 3.2, "film's_largest_move_Å": 2.7, "lesser_sites_passed": 1}, {"top_eV": 2.34, "top_is": "the highest point of a pull or a band, as no saddle converged", "neighbours_at_the_top_Å": "F 1.95, O 2.32, O 2.48, O 2.52, O 2.77", "next_site_eV": 1.56, "neighbours_there_Å": "F 1.96, O 2.34, O 2.45, O 2.55", "guest_moves_Å": 1.8, "film's_largest_move_Å": 0.8}, {"top_eV": 1.9, "neighbours_at_the_top_Å": "F 1.95, O 2.29, O 2.29, O 2.59", "next_site_eV": 1.68, "neighbours_there_Å": "F 1.96, O 2.31, O 2.37, O 2.52, O 2.61, O 2.67, O 2.78", "guest_moves_Å": 1.9, "film's_largest_move_Å": 1.1}], "film's_bonds_changed_at_the_end": "none", "lasting_change_in_the_film_eV": -0.12}}, "cell 3": {"search": "12 paths that a learned potential proposed, 324 pulls (78 of them drawing together atoms of the film that had lost a bond) and 14 bands met 252 sites and 45 converged saddles, in 16,515 force calls, of which the last 7,622 gained little or nothing.", "barrier_eV": {"r²SCAN": 3.14, "r²SCAN+rVV10": 3.07, "PBEsol": 3.13, "HSE06": 3.38, "DD-PBE0": 3.47}, "r²SCAN": {"lowest_site": {"film's_bonds_changed": {"broken": {"Si–O": 2}, "made": {"Si–Si": 1}}, "neighbours_Å": "O 2.02, O 2.03, O 2.42, O 2.47, O 2.54", "cell's_moment_μB": 0, "film's_strain_energy_eV": 10.12, "atoms_within_3.6_Å_of_the_guest_xyz": "O 1.99 -0.16 -0.34; O -0.56 -0.28 -1.93; O -1.06 2.17 0.10; O -0.86 -2.07 1.04; O -0.21 -0.20 2.52; Si -1.14 -1.55 2.58; O 1.35 2.94 0.56; O -2.93 0.83 1.35; O 1.88 1.30 2.50; Si 0.02 3.45 -0.18; Si -2.33 2.32 1.16; Si -0.18 -0.54 -3.46; Si 3.32 0.27 -1.10; Si -0.10 -3.47 0.54"}, "highest_top": {"distance_from_the_lowest_site_Å": 1.2, "film's_bonds_changed_since_then": {"made": {"Si–O": 2}}, "neighbours_Å": "O 2.29, O 2.35, O 2.48, O 2.66, O 2.79, O 3.12", "guest's_Bader_charge_e": 1.75, "cell's_moment_μB": 0.0, "guest's_Hirshfeld_moment_μB": 0.67, "lowest_empty_level": {"over_the_film's_valence_edge_eV": 4.93, "share_on_the_guest": 0.71}, "film's_strain_energy_eV": 3.28, "atoms_within_3.6_Å_of_the_guest_xyz": "O 1.92 0.21 -1.22; O -0.26 -0.32 -2.31; O -0.14 -1.64 1.85; O -0.21 2.57 0.66; O 0.56 -2.72 -0.26; O -2.05 1.25 2.00; Si 1.43 -0.10 -2.85; Si 0.78 -2.92 1.34; O 0.55 0.32 3.31; Si -0.33 -1.03 3.38; Si -1.43 2.74 1.77"}, "hops": [{"top_eV": 3.14, "neighbours_at_the_top_Å": "O 2.29, O 2.35, O 2.48, O 2.66, O 2.79, O 3.12", "next_site_eV": 0.41, "neighbours_there_Å": "O 2.00, O 2.52, O 2.58, O 2.61, O 2.70, O 2.72, Si 2.92", "guest_moves_Å": 0.7, "film's_largest_move_Å": 2.2}, {"top_eV": 2.88, "neighbours_at_the_top_Å": "O 2.37, O 2.42, O 2.51, O 2.61, Si 2.63, O 2.65, O 2.68", "next_site_eV": 0.85, "neighbours_there_Å": "F 1.97, O 2.38, O 2.42, O 2.42, O 2.65, Si 2.83, O 2.85", "guest_moves_Å": 2.7, "film's_largest_move_Å": 1.3}, {"top_eV": 1.53, "top_is": "the highest point of a pull or a band, as no saddle converged", "neighbours_at_the_top_Å": "F 1.95, O 2.36, O 2.37, O 2.43, O 2.88, Si 2.88, O 2.91", "next_site_eV": 0.95, "neighbours_there_Å": "F 1.95, O 2.39, F 2.42, O 2.43, O 2.69, Si 2.87, O 2.92, O 3.03", "guest_moves_Å": 0.9, "film's_largest_move_Å": 2.0}, {"top_eV": 2.71, "top_is": "the highest point of a pull or a band, as no saddle converged", "neighbours_at_the_top_Å": "F 1.96, F 2.21, O 2.33, O 2.33, O 2.38, O 2.94, O 3.04", "next_site_eV": 1.84, "neighbours_there_Å": "F 1.95, F 2.17, O 2.35, O 2.42, O 2.44, O 2.47", "guest_moves_Å": 4.1, "film's_largest_move_Å": 4.3, "lesser_sites_passed": 3}, {"top_eV": 2.48, "neighbours_at_the_top_Å": "F 1.91, O 2.30, O 2.36, O 2.59, O 3.11", "next_site_eV": 0.93, "neighbours_there_Å": "F 1.95, O 2.25, O 2.42, O 2.50, O 2.64, O 2.83, O 3.12", "guest_moves_Å": 3.7, "film's_largest_move_Å": 1.8}], "film's_bonds_changed_at_the_end": {"broken": {"Si–Si": 1, "Si–F": 1}, "made": {"Si–O": 2}}, "lasting_change_in_the_film_eV": 3.77}}}, "doubts": ["Some of these results are doubtful; see the notes after them."], "notes_on_the_results": {"doubts": ["In cell 1 the guest leaves the film damaged, so a lower way probably exists, which may be a collective one.", "At the highest top in cell 2, in r²SCAN, r²SCAN+rVV10, PBEsol and HSE06, an electron lies in the film, away from the guest.", "At the highest top in cell 3, in r²SCAN, r²SCAN+rVV10, PBEsol, HSE06 and DD-PBE0, an electron lies in the film, away from the guest.", "At the highest top in cell 3, the state in r²SCAN, r²SCAN+rVV10, PBEsol, HSE06 and DD-PBE0 has opposite spins on different atoms, but the structure was found without spin.", "In cell 3 the single points put the barrier far from the search's own, so an electronic state probably differs.", "In cell 3 the guest leaves the film damaged, so a lower way probably exists, which may be a collective one."]}, "run_times": ["further relaxations at one charge, in r²SCAN at the searches' cutoff, in our DFT code, 3 runs (113 atoms): 1,934 to 3,295 s each on 8 vCPUs (AMD EPYC, Intel Xeon).", "a stretch of the search for hops, in r²SCAN at the searches' cutoff, in our DFT code, 13 runs (113 atoms): 3,603 to 9,422 s each on 16 vCPUs (AMD EPYC, AMD EPYC 9755, Intel Xeon, Intel Xeon 6975P-C).", "searches for saddles and their ends with a learned potential, and not DFT, 8 runs (113 atoms): 523 to 838 s each on one shared H100.", "saddles from proposed paths, in r²SCAN at the searches' cutoff, in our DFT code, 3 runs (113 atoms): 6,338 to 13,008 s each on 8 vCPUs (AMD EPYC, Intel Xeon).", "relaxations of the film with the guest taken out, in r²SCAN at the searches' cutoff, in our DFT code, 4 runs (112 atoms): 385 to 886 s each on 4 vCPUs (AMD EPYC 9755).", "single points in r²SCAN, with the search for lower states, in our DFT code, 13 runs (112 to 113 atoms): 58 to 2,433 s each on 8 vCPUs (AMD EPYC 9755, Intel Xeon 6975P-C).", "a stretch of the search for hops, in r²SCAN at the searches' cutoff, in our DFT code, 3 runs (113 atoms): 368 to 1,318 s each on one H100.", "saddles from proposed paths, in r²SCAN at the searches' cutoff, in our DFT code (113 atoms): 149 s on one H100.", "single points in r²SCAN, then r²SCAN+rVV10, then PBEsol, with the search for lower states, in our DFT code, 7 runs (113 atoms): 196 to 464 s each on 8 vCPUs (AMD EPYC 9755).", "single points in HSE06, then DD-PBE0, with the search for lower states, in our DFT code, 7 runs (113 atoms): 27 to 56 s each on one H100.", "bands that could complete a lower chain, in r²SCAN at the searches' cutoff, in our DFT code (113 atoms): 52 s on one H100."]}